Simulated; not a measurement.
{"formula": "GaN", "space_group": "P6_3mc", "property": "relaxed structure and ground state", "method": {"name": "B3LYP", "program": "dft", "in_general": "The crystal is relaxed with density functional theory in a plane-wave PAW code, using B3LYP, a hybrid functional that was fitted to molecules, with a fifth of exact exchange, with spin. DFT starts from a learned potential's guess (PET-MAD or PET-OMat) where that lies near the starting structure, and from the starting structure too where the guess goes far. A few collinear magnetic orders are tried wherever a moment survives, and the relaxation keeps the starting symmetry unless such an order lowers it. All this is at 0 K, for perfectly ordered crystals, without zero-point energy, spin–orbit coupling, a Hubbard U or long-range dispersion forces. Here r²SCAN relaxes each crystal first and searches its magnetic orders. B3LYP then relaxes it again on a coarser k-mesh, and its energy is corrected to the usual mesh by the change that r²SCAN shows between the two. In HSE06, where we tested it, that leaves an error of about 2 meV per atom in an insulator, and up to 20 in a metal. Where both functionals give a crystal no moments and a gap of over 0.15 eV, and r²SCAN shows that the coarser mesh displaces its structure, that is corrected in the same way."}, "structure": {"cell": {"a": 3.211, "c": 5.23}, "sites": [["Ga", "2b", "1/3", "2/3", 0], ["N", "2b", "1/3", "2/3", 0.377]], "relaxed_in": "B3LYP", "starting_structure": "a calculated one from the Materials Project", "before_relaxation": {"space_group": "P6_3mc", "cell": {"a": 3.189, "c": 5.192}, "sites": [["Ga", "2b", "1/3", "2/3", 0], ["N", "2b", "1/3", "2/3", 0.3768]]}}, "values": {"volume_Å3_per_atom": 11.68, "density_g_per_cm3": 5.95, "formation_energy_eV_per_atom": -0.495, "band_gap_eV": 3.39, "least_direct_gap_eV": 3.39, "magnetic_order": "none"}, "notes_on_the_results": {"notes": ["Relaxed GaN: space group P6_3mc, 4 atoms in the primitive cell, 11.68 Å³ per atom, 5.95 g/cm³", "Neighbours: Ga has 4 N (3 at 1.96 and 1 at 1.97 Å) [GaN₄ tetrahedron]. N has 4 Ga (3 at 1.96 and 1 at 1.97 Å). The shortest Ga–Ga distance is 3.21 Å.", "Formation energy: −0.495 eV per atom, from α-Ga (space group Cmce) and N₂ molecules.", "Magnetism: no moments.", "r²SCAN had relaxed the crystal to 11.37 Å³ per atom.", "Band gap (B3LYP): 3.39 eV, direct, at Γ. On this structure r²SCAN's gap is 2.17 eV, and direct."]}, "run_times": {"this_calculation": ["r²SCAN single point, 4 runs (4 atoms): from 1 s (144 k-points) to 16 s (245 k-points, spin-polarised) on 4 vCPUs (Intel Xeon), summing to 33 s.", "r²SCAN relaxation (4 atoms, 245 k-points, 4 steps): 16 s on 4 vCPUs (Intel Xeon).", "B3LYP relaxation (4 atoms, 144 k-points, 5 steps): 58 s on 16 vCPUs (Intel Xeon).", "r²SCAN single point with band energies, 2 runs (4 atoms, 245 k-points): 2 s (bands at 3 k-points) and 9 s (bands at 125 k-points) on 4 vCPUs (Intel Xeon).", "B3LYP single point (4 atoms, 245 k-points): 4 s on 16 vCPUs (Intel Xeon).", "Together these used 21 vCPU-minutes."]}}